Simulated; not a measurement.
{"material": "amorphous Ge₀.₈Si₀.₂O₂ on 4H-SiC", "family": "amorphous insulators on GaN and silicon carbide", "design": {"channel": "4H-SiC", "host": "Ge", "guest": "Si", "share": 0.2, "nitrogen": 0}, "what": "one cell of amorphous Ge₀.₈Si₀.₂O₂", "formula": "Ge32O80Si8", "method": "Quenched from the melt with the learned potential PET-MAD, which also gave the vibrations, and relaxed with its cell in r²SCAN (our DFT code). The gap with vibrations is from one snapshot, so its difference from the gap at rest is noisy. A gap is at Γ. It passes over one filled level for every 20 anions, and up to as many empty ones that are spread over fewer than ten atoms. The optical permittivity is from r²SCAN in VASP.", "check_against_measurements": {"summary": "Barriers for holes were compared with 18 photoemission values from three groups, mostly of simple oxides on GaN. A change of insulator within one group's values was 0.63 eV off, against 1.03 eV for predicting no change, but among the metal oxides alone it was hardly better than predicting no change. Barriers for electrons failed the same check (1.6 eV off, no better than no change), and oxynitrides, the interface's own dipole and the other properties are unchecked.", "properties": {"barrier for holes": {"bar": "missed, with an error in a change of 0.63 eV, where 0.5 was allowed and predicting no change gives 1.03", "least_change_taken_as_resolved": "0.65 eV"}}, "failed": {"barrier for electrons": "an error in a change of 1.63 eV, against a bar of 0.50 and 1.60 for predicting no change"}}, "known_limit": "Against 12 measured cases on GaN and SiC, ten of this method's conduction edges were within about 0.8 eV, as often high as low. MgO's was about 3 eV too low, and that of an oxide of Al and Ti 1.5 eV too high. So a change in the barrier for electrons between insulators was no better than predicting none.", "caveats": ["By our own rule, a cell is partly crystallised if its cations' strongest Bragg peak is over half a perfect crystal's. Glassy ones have 0.15 to 0.4 of it, and some lie between.", "The hybrid's gaps of these glasses can miss those of real films by about 2 eV either way. Silica's is 9.9 eV against a measured 8.9 (Afanas'ev and Stesmans, 2000), and MgO's barriers on GaN are 2.3 eV for holes and 0.1 for electrons, against a measured 1.2 and 2.8 (Supardan and colleagues, 2019)."], "quench_ps": 14.1, "partly_crystallised": false, "density_g_cm3": 3.212, "optical_permittivity_zz": 2.41, "gap_ev": {"r2scan": 3.934, "hse06": 5.143, "dielectric_dependent_pbe0": 7.672, "dielectric_dependent_pbe0_with_vibrations": 7.33}, "cations": {"Ge": {"anions_around": 4.031, "median_bond_angstrom": 1.746}, "Si": {"anions_around": 4.0, "median_bond_angstrom": 1.624}}, "largest_force_left_ev_angstrom": 0.057, "structure_from_learned_potential": {"lattice_angstrom": [[12.552, 0.0, 0.0], [0.0, 12.552, 0.0], [0.0, 0.0, 12.552]], "sites_fractional": [["O", 0.9924, 0.5434, 0.1524], ["O", 0.1016, 0.6247, 0.3053], ["O", 0.8704, 0.6369, 0.7974], ["O", 0.4389, 0.4175, 0.4303], ["Ge", 0.4518, 0.4121, 0.9233], ["O", 0.2352, 0.7279, 0.7237], ["Ge", 0.2006, 0.5938, 0.3965], ["O", 0.8443, 0.3671, 0.7517], ["Ge", 0.106, 0.6204, 0.1671], ["O", 0.6164, 0.7359, 0.0939], ["O", 0.4897, 0.3032, 0.8455], ["O", 0.6952, 0.7214, 0.8784], ["Ge", 0.9392, 0.9489, 0.4777], ["O", 0.0623, 0.587, 0.7175], ["Ge", 0.5908, 0.0387, 0.997], ["O", 0.796, 0.8385, 0.2321], ["Ge", 0.8627, 0.2327, 0.7207], ["Ge", 0.4567, 0.1673, 0.8238], ["Ge", 0.3785, 0.9838, 0.4325], ["Ge", 0.2375, 0.8454, 0.7957], ["O", 0.3384, 0.1515, 0.8956], ["O", 0.5942, 0.3652, 0.2009], ["Si", 0.8034, 0.1644, 0.3146], ["Ge", 0.732, 0.3722, 0.2107], ["O", 0.4247, 0.8363, 0.1453], ["Ge", 0.4987, 0.5157, 0.5101], ["O", 0.6869, 0.1337, 0.0266], ["O", 0.6069, 0.9588, 0.2196], ["Ge", 0.4079, 0.7292, 0.4016], ["O", 0.8047, 0.297, 0.9669], ["O", 0.6301, 0.5311, 0.4746], ["Ge", 0.2105, 0.2381, 0.2171], ["O", 0.7, 0.8821, 0.395], ["O", 0.0436, 0.6997, 0.8982], ["O", 0.8257, 0.0195, 0.5106], ["O", 0.3575, 0.8472, 0.4549], ["Si", 0.0398, 0.1364, 0.3717], ["Ge", 0.5376, 0.0347, 0.6284], ["O", 0.0967, 0.1864, 0.4774], ["O", 0.4127, 0.5239, 0.8534], ["O", 0.4996, 0.8161, 0.9029], ["O", 0.4368, 0.6418, 0.5058], ["Si", 0.017, 0.9065, 0.7116], ["Ge", 0.096, 0.7958, 0.9844], ["O", 0.0223, 0.0085, 0.3835], ["O", 0.9991, 0.2117, 0.7302], ["O", 0.4774, 0.0437, 0.0791], ["O", 0.7233, 0.1759, 0.4166], ["O", 0.2229, 0.8252, 0.933], ["O", 0.838, 0.6451, 0.0099], ["O", 0.9032, 0.0834, 0.9772], ["Ge", 0.8923, 0.527, 0.062], ["O", 0.67, 0.9244, 0.9863], ["O", 0.8279, 0.2156, 0.59], ["O", 0.2927, 0.282, 0.5358], ["O", 0.6583, 0.0985, 0.6102], ["O", 0.2184, 0.5662, 0.1001], ["O", 0.9236, 0.1887, 0.3562], ["O", 0.3576, 0.904, 0.7637], ["O", 0.7908, 0.0435, 0.2717], ["Si", 0.7188, 0.9367, 0.2757], ["Ge", 0.4133, 0.5688, 0.7217], ["O", 0.6024, 0.5699, 0.2445], ["O", 0.2509, 0.1788, 0.0952], ["Si", 0.7831, 0.6291, 0.8927], ["O", 0.3909, 0.4217, 0.1992], ["Ge", 0.4748, 0.8281, 0.7665], ["O", 0.7333, 0.5088, 0.8831], ["O", 0.0966, 0.0816, 0.8902], ["O", 0.989, 0.7816, 0.7095], ["O", 0.7836, 0.1514, 0.803], ["O", 0.5142, 0.7481, 0.3142], ["O", 0.4429, 0.6038, 0.13], ["O", 0.3072, 0.6597, 0.335], ["O", 0.0201, 0.9115, 0.9899], ["O", 0.7671, 0.4343, 0.3311], ["Ge", 0.2796, 0.4453, 0.123], ["Ge", 0.1819, 0.6211, 0.6543], ["Ge", 0.3141, 0.3563, 0.4195], ["Ge", 0.6914, 0.5485, 0.3515], ["O", 0.1641, 0.2794, 0.8792], ["O", 0.1746, 0.3645, 0.1668], ["O", 0.9401, 0.4612, 0.9471], ["Ge", 0.2614, 0.2388, 0.9703], ["Si", 0.9914, 0.6752, 0.7822], ["O", 0.7855, 0.4556, 0.1129], ["Ge", 0.8001, 0.7848, 0.3642], ["O", 0.78, 0.2431, 0.2162], ["Ge", 0.4708, 0.9594, 0.1913], ["O", 0.4971, 0.4868, 0.646], ["O", 0.2033, 0.1489, 0.6858], ["O", 0.0116, 0.9548, 0.5945], ["Ge", 0.5186, 0.4804, 0.1606], ["Si", 0.7561, 0.1254, 0.5317], ["O", 0.4515, 0.1289, 0.6902], ["Ge", 0.1169, 0.1784, 0.7913], ["O", 0.2168, 0.4548, 0.4], ["O", 0.3242, 0.372, 0.9956], ["O", 0.1591, 0.6442, 0.5191], ["O", 0.4637, 0.6985, 0.7172], ["O", 0.2696, 0.0508, 0.487], ["O", 0.139, 0.9271, 0.7476], ["O", 0.9131, 0.8177, 0.4402], ["Ge", 0.5022, 0.72, 0.1744], ["O", 0.548, 0.0739, 0.869], ["O", 0.3022, 0.2561, 0.3208], ["O", 0.2879, 0.5322, 0.6676], ["Ge", 0.7932, 0.1615, 0.9427], ["O", 0.9442, 0.9681, 0.7998], ["Ge", 0.2163, 0.1652, 0.5471], ["Ge", 0.6204, 0.7954, 0.9692], ["O", 0.1088, 0.1588, 0.264], ["O", 0.3922, 0.0105, 0.2948], ["O", 0.7847, 0.6494, 0.3721], ["Si", 0.9893, 0.0112, 0.9144], ["O", 0.5586, 0.9092, 0.6891], ["O", 0.5388, 0.4466, 0.021], ["O", 0.4944, 0.0218, 0.4968], ["O", 0.0978, 0.7482, 0.1137], ["Ge", 0.8283, 0.4053, 0.8833]]}, "structure_after_r2scan": {"lattice_angstrom": [[12.924, -0.031, 0.318], [-0.031, 12.474, -0.042], [0.318, -0.042, 12.286]], "sites_fractional": [["O", 0.0024, 0.5399, 0.1405], ["O", 0.0993, 0.6096, 0.3114], ["O", 0.8763, 0.6334, 0.8022], ["O", 0.4461, 0.4037, 0.4285], ["Ge", 0.4502, 0.4225, 0.9153], ["O", 0.2366, 0.7273, 0.7261], ["Ge", 0.2024, 0.5969, 0.3964], ["O", 0.8287, 0.3605, 0.7535], ["Ge", 0.1086, 0.6176, 0.1703], ["O", 0.6146, 0.739, 0.0871], ["O", 0.4791, 0.3198, 0.8226], ["O", 0.7045, 0.7235, 0.8764], ["Ge", 0.9375, 0.9395, 0.4738], ["O", 0.0675, 0.5801, 0.7303], ["Ge", 0.5902, 0.0466, 0.9929], ["O", 0.7968, 0.8438, 0.2188], ["Ge", 0.8662, 0.2276, 0.7299], ["Ge", 0.4611, 0.1799, 0.8179], ["Ge", 0.3846, 0.9857, 0.4388], ["Ge", 0.2333, 0.8503, 0.7925], ["O", 0.3442, 0.1575, 0.8905], ["O", 0.5995, 0.3599, 0.188], ["Si", 0.8108, 0.1644, 0.3153], ["Ge", 0.7302, 0.3703, 0.2128], ["O", 0.4295, 0.833, 0.143], ["Ge", 0.4876, 0.5152, 0.5029], ["O", 0.6903, 0.1238, 0.0416], ["O", 0.6087, 0.9568, 0.2131], ["Ge", 0.3969, 0.7307, 0.4016], ["O", 0.7944, 0.2981, 0.9779], ["O", 0.6089, 0.5653, 0.4668], ["Ge", 0.2165, 0.2372, 0.2187], ["O", 0.6962, 0.878, 0.3881], ["O", 0.0391, 0.695, 0.9127], ["O", 0.8236, 0.0079, 0.5041], ["O", 0.3679, 0.8494, 0.4722], ["Si", 0.0421, 0.1293, 0.3695], ["Ge", 0.5427, 0.037, 0.6242], ["O", 0.0953, 0.1775, 0.4775], ["O", 0.4172, 0.542, 0.8565], ["O", 0.4981, 0.7973, 0.8939], ["O", 0.4001, 0.6227, 0.4926], ["Si", 0.0215, 0.9036, 0.7129], ["Ge", 0.0895, 0.7973, 0.993], ["O", 0.0241, 0.0006, 0.3798], ["O", 0.9967, 0.2314, 0.7587], ["O", 0.4782, 0.0434, 0.0783], ["O", 0.7372, 0.1799, 0.4257], ["O", 0.2099, 0.8337, 0.9327], ["O", 0.8389, 0.6464, 0.0161], ["O", 0.9046, 0.0874, 0.9889], ["Ge", 0.8973, 0.5292, 0.0622], ["O", 0.6566, 0.9283, 0.9607], ["O", 0.8471, 0.1951, 0.5971], ["O", 0.2798, 0.2881, 0.5366], ["O", 0.6644, 0.0958, 0.6148], ["O", 0.2264, 0.5694, 0.1078], ["O", 0.9297, 0.1801, 0.3505], ["O", 0.3553, 0.9056, 0.7692], ["O", 0.7855, 0.0463, 0.2687], ["Si", 0.7169, 0.9379, 0.2682], ["Ge", 0.4072, 0.5745, 0.7192], ["O", 0.599, 0.5685, 0.233], ["O", 0.2611, 0.1807, 0.0937], ["Si", 0.7858, 0.6304, 0.8989], ["O", 0.3961, 0.4172, 0.1984], ["Ge", 0.4681, 0.8276, 0.7609], ["O", 0.7335, 0.5109, 0.893], ["O", 0.0949, 0.0808, 0.8973], ["O", 0.0013, 0.7768, 0.7195], ["O", 0.7909, 0.1419, 0.8144], ["O", 0.5065, 0.7411, 0.3138], ["O", 0.4465, 0.5975, 0.1219], ["O", 0.2896, 0.6872, 0.3312], ["O", 0.0123, 0.9111, 0.0018], ["O", 0.7386, 0.4299, 0.3425], ["Ge", 0.2872, 0.4489, 0.1289], ["Ge", 0.1836, 0.6167, 0.6621], ["Ge", 0.3194, 0.3553, 0.4165], ["Ge", 0.6802, 0.5549, 0.3438], ["O", 0.1679, 0.2811, 0.8861], ["O", 0.1837, 0.366, 0.1739], ["O", 0.9348, 0.4568, 0.9426], ["Ge", 0.2672, 0.2446, 0.9685], ["Si", 0.9953, 0.6699, 0.7931], ["O", 0.7946, 0.4638, 0.1292], ["Ge", 0.7974, 0.7853, 0.3511], ["O", 0.7901, 0.2474, 0.2192], ["Ge", 0.4758, 0.9556, 0.1899], ["O", 0.489, 0.4891, 0.6416], ["O", 0.1911, 0.1501, 0.6866], ["O", 0.0021, 0.9444, 0.5933], ["Ge", 0.522, 0.4738, 0.1526], ["Si", 0.7654, 0.1187, 0.5365], ["O", 0.4571, 0.1318, 0.6855], ["Ge", 0.1126, 0.183, 0.8009], ["O", 0.2363, 0.461, 0.3893], ["O", 0.3262, 0.3799, 0.9924], ["O", 0.1585, 0.6378, 0.5261], ["O", 0.455, 0.7042, 0.695], ["O", 0.2758, 0.0525, 0.4934], ["O", 0.1421, 0.9292, 0.7339], ["O", 0.9067, 0.8116, 0.4268], ["Ge", 0.5017, 0.7145, 0.1701], ["O", 0.5596, 0.1058, 0.8702], ["O", 0.3048, 0.2501, 0.3212], ["O", 0.2849, 0.5279, 0.68], ["Ge", 0.7952, 0.16, 0.9563], ["O", 0.9518, 0.9672, 0.8066], ["Ge", 0.2113, 0.1664, 0.5458], ["Ge", 0.6157, 0.7955, 0.9582], ["O", 0.1157, 0.1548, 0.2618], ["O", 0.3967, 0.0058, 0.2977], ["O", 0.78, 0.6488, 0.3496], ["Si", 0.989, 0.0117, 0.9245], ["O", 0.5548, 0.912, 0.6877], ["O", 0.5403, 0.4375, 0.0102], ["O", 0.5006, 0.0273, 0.4918], ["O", 0.0992, 0.7488, 0.1239], ["Ge", 0.8215, 0.4041, 0.8881]]}, "run_times": ["r²SCAN and HSE06 on the channel's crystal in our DFT code (8 atoms): 8 s on 16 vCPUs (Intel Xeon).", "melt, quench and vibrations of the glass with PET-MAD, 6 runs (120 atoms): 2,340 to 3,196 s each on 4 vCPUs (AMD EPYC).", "r²SCAN relaxation of the glass in our DFT code, 6 runs (120 atoms): 107 to 389 s each on 16 vCPUs (AMD EPYC, Intel Xeon).", "levels of the glass in our DFT code, once with HSE06 and twice with dielectric-dependent PBE0, 6 runs (120 atoms): 426 to 855 s each on 16 vCPUs (AMD EPYC, Intel Xeon).", "melt and quench of the insulator on the channel with PET-MAD, 10 runs (285 atoms): 647 to 4,274 s each on 16 vCPUs (AMD EPYC, Intel Xeon).", "r²SCAN relaxation of the stack in our DFT code, 10 runs (381 atoms): 244 to 818 s each on 16 vCPUs (Intel Xeon)."]}